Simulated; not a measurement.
{"formula": "Hf6TiIn", "space_group": "P4/mmm", "property": "relaxed structure and formation energy", "method": {"name": "r²SCAN", "program": "dft", "known_error": "On alloys and other crystals with few anions or none in our tests, it missed measured formation enthalpies by 0.05 eV per atom and volumes by 1.5% on average. Its competing phases and elements may have used any of our builds. Put on one zero, their energies agreed within 0.13 meV per atom in nine of ten, but about one magnetic run in fifty ended in another state."}, "notes": ["A learned potential took the relaxation's first steps, and DFT finished it. No distortion of lower symmetry was looked for, except any that an order of spins or orbitals brings, so the crystal may be unstable against one.", "The values with spin–orbit coupling rest on a further run, with no atom moved. All the others leave it out.", "The hull is built from a list of measured and predicted phases of these elements, in the same method. Most of those were relaxed by a learned potential and then loosely by DFT, which in a few left the potential's cell as it was.", "In our tests the cohesive energies of 22 transition metals missed by 0.4 eV per atom on average, and a compound carries its elements' errors in proportion.", "The states at the Fermi level are averaged over about 0.1 eV.", "A label such as Hf1 counts that element's sites, in the structure's order.", "The formation energy is relative to hcp Hf, ω-Ti (lower in r²SCAN than its usual form) and tetragonal In.", "Our list of phases has no other structure of this formula, so none was compared."], "structure": {"cell": {"a": 4.384, "c": 8.912}, "sites": [["Hf", "1a", 0, 0, 0], ["Hf", "1b", 0, 0, 0.5], ["Hf", "4i", 0, 0.5, 0.2434], ["Ti", "1c", 0.5, 0.5, 0], ["In", "1d", 0.5, 0.5, 0.5]], "relaxed_in": "r²SCAN", "before_relaxation": {"source": "a calculated one from the Alexandria database", "space_group": "P4/mmm", "cell": {"a": 4.375, "c": 8.996}, "sites": [["Hf", "1a", 0, 0, 0], ["Hf", "1b", 0, 0, 0.5], ["Hf", "4i", 0, 0.5, 0.2412], ["Ti", "1c", 0.5, 0.5, 0], ["In", "1d", 0.5, 0.5, 0.5]]}}, "values": {"formation_energy_eV_per_atom": -0.05, "energy_above_hull_meV_per_atom": 46, "cohesive_energy_eV_per_atom": 5.71, "band_gap_eV": 0.0, "states_at_fermi_level_per_eV_per_atom": 1.19, "unenhanced_sommerfeld_coefficient_mJ_per_K2_per_mol_of_atoms": 2.81, "density_g_per_cm3": 11.96, "volume_Å3_per_atom": 21.41, "magnetic_order": "none", "formation_energy_with_spin_orbit_eV_per_atom": -0.051, "band_gap_with_spin_orbit_eV": 0.0, "states_at_fermi_level_with_spin_orbit_per_eV_per_atom": 1.19, "dimensions_of_bonding": 3, "is_polar": false, "nearest_neighbours_Å": {"Hf–Hf": 3.08, "Hf–Ti": 3.08, "Hf–In": 3.1}, "neighbours": {"Hf1": "8 Hf at 3.08 Å and 4 Ti at 3.10 Å [cuboctahedron]", "Hf2": "4 In at 3.10 Å and 8 Hf at 3.17 Å [cuboctahedron]", "Hf3": "8 Hf (2 at 3.08, 4 at 3.10 and 2 at 3.17 Å), 2 Ti at 3.08 Å and 2 In at 3.17 Å [cuboctahedron]", "Ti": "12 Hf (8 at 3.08 and 4 at 3.10 Å) [cuboctahedron]", "In": "12 Hf (4 at 3.10 and 8 at 3.17 Å) [cuboctahedron]"}, "lowest_mixture_of_other_formulas": [{"formula": "Hf3In", "space_group": "I4/mmm", "share_of_atoms": 0.5, "formation_energy_eV_per_atom": -0.185, "structure_is_by_analogy": true}, {"formula": "Hf", "share_of_atoms": 0.312}, {"formula": "HfTi2", "space_group": "P6/mmm", "share_of_atoms": 0.188, "formation_energy_eV_per_atom": -0.017, "structure_is_from": "OQMD"}], "energy_above_that_mixture_meV_per_atom": 46}, "notes_on_the_results": {"notes": ["No lower state came from starting with parallel or opposed spins."]}, "run_times": {"relaxation_and_ground_state": ["The learned potential PET-MAD, first guess at the structure, which DFT may not use (8 atoms): 15 s on 4 vCPUs (AMD EPYC).", "r²SCAN single point, 20 runs: from 6 s (8 atoms, 192 k-points, light settings) to 39 s (8 atoms, 192 k-points, spin-polarised, light settings) on 4 vCPUs, summing to 5.7 min.", "r²SCAN single point (16 atoms, 128 k-points, spin-polarised, light settings): 20 s on 16 vCPUs (AMD EPYC).", "r²SCAN relaxation (8 atoms, 216 k-points, 5 steps): 36 s on 4 vCPUs (Intel Xeon).", "r²SCAN single point with band energies (8 atoms, 294 k-points, bands at 144 k-points): 8 s on 16 vCPUs (AMD EPYC).", "r²SCAN single point with density of states (8 atoms, 128 k-points, 1,024-point k-mesh for the density of states): 12 s on 4 vCPUs (AMD EPYC).", "r²SCAN+SOC single point with density of states (8 atoms, 128 k-points, 1,024-point k-mesh for the density of states): 20 s on 16 vCPUs (AMD EPYC).", "Together these used 40 vCPU-minutes."]}}